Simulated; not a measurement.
{"material": "amorphous C₈₅Si₁₀H₅ at 2.803 g/cm³", "nominal_atomic_percent": {"C": 85.0, "H": 5.0, "Si": 10.0}, "how_its_cells_were_made": "Learned potentials (NEPs) cooled 6 melts of about 104 atoms (starting temperature 4000 K) at 140 to 560 K/ps, at the stated density. Of several coolings of each, the amorphous one of lowest energy was annealed by the learned potential PET-MAD. The amorphous ones were 5 from NEP89. VASP, in r²SCAN+rVV10 without spin, then relaxed each glass's atoms at 0 K. Springs hindered gas molecules from forming while it was hot. The density is an input. So fast a quench leaves far more dangling bonds than a real film has, and the composition may really crystallise or unmix.", "remarks": ["Some of these results are doubtful; see the notes after them."], "cells": 5, "density": {"method": "It's an input.", "g_per_cm3": 2.8}, "pressure": {"method": "The static pressure at that density, in r²SCAN+rVV10 by our DFT code.", "known_error": "It was within 1.5 GPa of VASP's in 19 films. It depends on the quench, and isn't a prediction of a deposited film's stress.", "gpa": 4.3}, "thermal_conductivity": {"method": "Calculated by the harmonic theory of Allen and Feldman, in r²SCAN+rVV10 without spin, by our plane-wave PAW DFT code. That relaxed each cell's atoms again at its volume, to 0.003 eV/Å, and found its force constants by perturbation theory, at 500 eV and the k-point (¼, ¼, ¼). They were interpolated to 4×4×4 wavevectors. The long-ranged forces of the Born charges are left out in every cell, and the levels there are smeared by 0.05 eV. A mode's diffusivity sums its couplings to the others by the heat flux, and we gave that sum's delta function a Gaussian's standard deviation of 2.5 to 2.6 meV, which is four spacings of the lower half of the modes. The modes have Bose–Einstein statistics, and the structure is frozen at every temperature. Anharmonicity, the long free paths of sound waves, any electrons' heat and a film's interfaces are left out.", "known_error": "It failed its check, and can read far too low. For 17 films of silicon nitride, silicon and carbon at room temperature, it gave a median 0.7 of the measured value, and 0.4 to 1.0 for eight in ten. It told them apart no better than one constant does. Hydrogenated silicon came out at a third of the measured value, and a bulk diamond-like carbon at under a tenth. Three carbon films read 0.8 to 1.5 at room temperature, and 0.4 to 0.9 at 100 K.", "numerical_tests": "In tests on ten networks' cells, more k-points moved the value at 300 K by 1% or less, and the Born charges' forces by up to 3%. Twice the atoms raised silicon's by 11%. VASP's force constants, with our own sum, agreed within about 1% in one cell.", "cautions": ["Some of these results are doubtful; see the notes after them."], "at_300_k_w_per_m_k": 1.53, "its_standard_error_over_the_cells": 0.03, "by_cell_at_300_k_w_per_m_k": {"1": 1.45, "2": 1.52, "3": 1.61, "4": 1.56, "5": 1.53}, "thermal_diffusivity_at_300_k_mm2_per_s": 0.755, "by_temperature_w_per_m_k": {"100 K": 0.411, "150 K": 0.739, "200 K": 1.05, "250 K": 1.31, "300 K": 1.53, "400 K": 1.86, "500 K": 2.06, "600 K": 2.2}, "notes_on_the_results": {"cautions": ["In cell 3, halving or doubling the Gaussian changes the value at 300 K by 10%.", "In every cell, halving or doubling the Gaussian changes the value at 100 K by 24 to 30%.", "Cell 5: Its response to a field was very uneven, or off by over 10% by the program's estimate, so it was run again without the field."]}}, "minimum_thermal_conductivity": {"method": "Cahill and Pohl's formula, for comparison, with the speeds of sound from Voigt's averages of VASP's r²SCAN+rVV10 elastic constants. For those a learned potential proposed how the ions follow a strain.", "known_error": "For 17 films, the value at 300 K was a median 0.75 of the measured one, and 0.55 to 1.5 for eight in ten. It told them apart no better than one constant does.", "longitudinal_and_transverse_speeds_km_per_s": [12.8, 7.71], "at_300_k_w_per_m_k": 1.9, "at_high_temperature_w_per_m_k": 4.0}, "thermodynamics": {"method": "Our harmonic sums over the same r²SCAN+rVV10 modes of our DFT code, at constant volume.", "known_error": "They weren't checked against measurements. They leave out anharmonicity, expansion, the glass transition and the configurational entropy.", "heat_capacity_j_per_g_k": {"100 K": 0.108, "150 K": 0.248, "200 K": 0.407, "250 K": 0.57, "300 K": 0.725, "400 K": 0.992, "500 K": 1.19, "600 K": 1.35}, "vibrational_entropy_at_300_k_j_per_k_and_mole_of_atoms": 5.62, "zero_point_energy_mev_per_atom": 160.0}, "vibrations": {"method": "Our sums over the same harmonic r²SCAN+rVV10 modes and Allen–Feldman diffusivities of our DFT code, with the cells pooled. A participation ratio is 1 where all atoms share a mode's energy equally.", "known_error": "They weren't checked against measurements. In four cells of various glasses, VASP's wavenumbers agreed within about 5 cm⁻¹ (root mean square). So small a cell describes the lowest band poorly, and overstates a localised mode's participation ratio.", "columns": ["per cent of the modes", "their mean diffusivity in mm²/s", "per cent of the conductivity at 300 K", "their mean participation ratio at Γ"], "by_wavenumber_per_cm": {"0 to 200": [2.4, 2.281, 18.3, 0.14], "200 to 400": [12.7, 0.924, 34.4, 0.31], "400 to 600": [16.0, 0.702, 24.8, 0.43], "600 to 800": [17.8, 0.554, 14.8, 0.46], "800 to 1000": [16.1, 0.389, 5.8, 0.36], "1000 to 1200": [14.8, 0.213, 1.7, 0.29], "1200 to 1400": [10.7, 0.082, 0.3, 0.16], "1400 to 1600": [6.1, 0.03, 0.0, 0.07], "1600 to 1800": [1.7, 0.008, 0.0, 0.04], "2200 to 2400": [0.1, 0.0, 0.0, 0.01], "2400 to 2600": [0.1, 0.0, 0.0, 0.01], "2600 to 2800": [0.1, 0.0, 0.0, 0.01], "2800 to 3000": [0.4, 0.0, 0.0, 0.01], "3000 to 3200": [0.9, 0.0, 0.0, 0.01], "3200 to 3400": [0.1, 0.0, 0.0, 0.01]}}, "notes_on_the_results": {"remarks": ["1 of the 6 melts ended with crystallites or stacked layers, and is left out."]}, "run_times": ["r²SCAN+rVV10 relaxation, perturbation theory and Allen–Feldman sums in our DFT code, 5 runs (103 to 105 atoms): 228 to 402 s each on 16 vCPUs (AMD EPYC).", "r²SCAN+rVV10 relaxation, perturbation theory with a field and Allen–Feldman sums in our DFT code (105 atoms): 298 s on 16 vCPUs (AMD EPYC)."]}